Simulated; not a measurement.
{"formula": "Sr2ZnWO6", "space_group": "Fm-3m", "property": "electronic permittivity and Born charges", "method": {"name": "HSE06 perturbation theory, with the ions held, on the structure from r²SCAN", "program": "dft", "known_error": "In our tests of HSE06 on 19 crystals without moments, the electronic permittivity was typically 2% from the measured one, and at worst 35% too low."}, "notes": ["The indices and the reflectance, at normal incidence, hold well below the gap and above the vibrations, and the polarisability is by Clausius and Mossotti's relation.", "Tensors have x along a and y in the plane of a and b, and a Born tensor is that of the atom at its site's listed position, with a row for each direction of the field.", "The values leave out spin–orbit coupling.", "The remaining notes are on the crystal's structure and ground state.", "A real form can lie above another if it is made at high pressure or temperature. DFT can also misrank two forms, as r²SCAN puts rutile above anatase, and hcp Co above bcc.", "In a wide-gap oxide of Ti, V, Nb, Ta, Mo or W, the gap in r²SCAN is typically 0 to 15% below the measured edge of absorption, by our tests.", "With spin–orbit coupling a gap in r²SCAN is usually too narrow, so it needn't be nearer the real one than the gap without."], "caution": "Some of these results are doubtful; see the notes after them.", "values": {"electronic_permittivity": 4.12, "refractive_index": 2.03, "principal_refractive_indices": [2.03, 2.03, 2.03], "birefringence": 0.0, "reflectance_below_the_gap": 0.116, "electronic_polarisability_Å3_per_formula_unit": 15.3, "electronic_permittivity_tensor": [[4.12, 0, 0], [0, 4.12, 0], [0, 0, 4.12]], "born_charges_e": [{"site": "Sr", "mean": 2.59}, {"site": "Zn", "mean": 3.07}, {"site": "W", "mean": 7.21}, {"site": "O", "mean": -2.58, "tensor": [[-4.14, 0, 0], [0, -1.79, 0], [0, 0, -1.79]]}]}, "structure": {"cell": {"a": 7.944}, "sites": [["Sr", "8c", 0.25, 0.25, 0.25], ["Zn", "4a", 0, 0, 0], ["W", "4b", 0.5, 0.5, 0.5], ["O", "24e", 0.2594, 0, 0]], "relaxed_in": "r²SCAN", "starting_structure": "a calculated one from the Materials Project"}, "ground_state": {"method": "r²SCAN", "program": "dft", "energy_above_hull_meV_per_atom": 12, "magnetic_order": "none"}, "notes_on_the_results": {"notes": ["The structure's stability wasn't tested in HSE06. In r²SCAN a vibration at Γ is imaginary, at 133i cm⁻¹.", "The remaining notes are on the crystal's structure and ground state.", "The crystal lies 12 meV per atom above another structure of this formula, a measured one (COD 1563083) in space group P2_1/c."]}, "run_times": {"this_property": ["HSE06 single point (10 atoms, 3×3×3 k-mesh): 9 s on 16 vCPUs (AMD EPYC).", "HSE06 DFPT permittivity and Born charges with their ground state (10 atoms, 3×3×3 k-mesh, further k-points of its own for the field's response): 21 s on 16 vCPUs (AMD EPYC).", "Together these used 8.0 vCPU-minutes."]}}